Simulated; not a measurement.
{"formula": "Zn2ScSbO6", "space_group": "R3", "property": "surface energy and band edges", "of": {"face": "(0 0 0 1)", "terminations": ["Sc, with 3 O at 1.01 Å beneath it as cut", "Zn, with 3 O at 0.61 Å and Sb at 1.62 Å beneath it as cut"]}, "method": {"name": "r²SCAN on a slab", "program": "dft"}, "notes": ["The cut breaks 12.7 Sc–O (2.16 Å) and 12.7 Zn–O (2.37 Å) bonds per nm², for the two new faces together.", "The slab's two sides differ, so its energy and stress are their means, and any pair of numbers is in the order of the terminations.", "The slab is bare and stoichiometric. A learned potential (PET-OMat) chose its cut.", "The values leave out spin–orbit coupling.", "The remaining notes are on the crystal's structure and ground state.", "The gap in r²SCAN is typically 20 to 30% too narrow, by our tests."], "caution": "Some of these results are doubtful; see the notes after them.", "values": {"mean_surface_energy_J_per_m2": null, "ionisation_energy_eV": null, "electron_affinity_eV": null}, "structure": {"cell": {"a": 5.23, "c": 14.038}, "sites": [["Zn", "3a", 0, 0, 0], ["Zn", "3a", 0, 0, 0.4947], ["Sc", "3a", 0, 0, 0.2173], ["Sb", "3a", 0, 0, 0.7124], ["O", "9b", 0.0327, 0.3396, 0.7845], ["O", "9b", 0.0414, 0.6777, 0.2891]], "relaxed_in": "r²SCAN", "starting_structure": "a calculated one, made by putting other elements into a structure from the Materials Project or the Crystallography Open Database and relaxing it with the learned potential PET-OMat", "slab": {"atoms": 50, "thickness_A": 23.4, "surface_cell": {"a": 5.23, "b": 5.23, "gamma": 120.0}}}, "ground_state": {"method": "r²SCAN", "program": "dft", "energy_above_hull_meV_per_atom": 8, "magnetic_order": "none"}, "notes_on_the_results": {"notes": ["As cut, the slab has an electric field inside, from a polar cut or from charge that passes between its sides, and it wasn't relaxed. Another termination of this face needn't have one. Such a field tilts a slab's levels, and makes its energy depend on its thickness. So its figures are unreliable, and none is given as a value."], "on_the_method": {"known_error": "None applies, since it gives no value."}}, "run_times": {"this_property": ["The learned potential PET-OMat, first guess at the structure, which DFT may not use (10 atoms): 8 s on 4 vCPUs (AMD EPYC).", "The learned potential PET-OMat, screening and relaxations of candidate slabs, 6 runs (at most 128 atoms): from 63 s (1 face) to 7.4 min (14 faces) on 16 vCPUs, summing to 16 min.", "r²SCAN single point, 19 runs: from 7 s (10 atoms, 342 k-points) to 11 min (120 atoms, 48 k-points, cell with vacuum) on 16 vCPUs, summing to 36 min.", "r²SCAN single point, 4 runs: from 12 s (10 atoms, 96 k-points) to 34 s (40 atoms, 6 k-points, cell with vacuum) on 4 vCPUs (Intel Xeon), summing to 71 s.", "r²SCAN single point, 6 runs: from 8 s (10 atoms, 120 k-points) to 2.6 min (60 atoms, 8 k-points, cell with vacuum) on 4 vCPUs, summing to 6.4 min.", "r²SCAN relaxation in a fixed cell (40 atoms, 9 k-points, cell with vacuum, 6 steps): 1.7 min on 4 vCPUs (Intel Xeon Platinum 8488C).", "r²SCAN relaxation in a fixed cell (60 atoms, 8 k-points, cell with vacuum, 7 steps): 52 s on 16 vCPUs (AMD EPYC).", "r²SCAN relaxation in a fixed cell, 2 runs (cell with vacuum): 50 s (60 atoms, 9 k-points, 7 steps) and 98 s (90 atoms, 8 k-points, 8 steps) on 16 vCPUs (Intel Xeon).", "r²SCAN single point with band energies, 2 runs (cell with vacuum): 74 s (60 atoms, 12 k-points, bands at 29 k-points) and 2.4 min (90 atoms, 18 k-points, bands at 22 k-points) on 16 vCPUs (Intel Xeon).", "r²SCAN single point with band energies (10 atoms, 4×4×4 k-mesh, bands at 1 k-point): 4 s on 4 vCPUs (Intel Xeon).", "HSE06 single point with band energies (10 atoms, 4×4×4 k-mesh, bands at 1 k-point): 12 s on 16 vCPUs (AMD EPYC).", "HSE06 single point, 2 runs (cell with vacuum): 33 s (40 atoms, 6 k-points) and 2.9 min (60 atoms, 8 k-points) on 16 vCPUs.", "Together these used 17 vCPU-hours.", "These runs were for 6 cuts of its faces together."]}}